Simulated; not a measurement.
{"material": "amorphous SiO₂/largely crystalline HfO₂ with an oxide layer of 75% P and 25% Zr", "family": "dipole layers between amorphous silica and largely crystalline hafnia", "design": {"dopant": "Zr", "codopant": "P", "share": 75}, "added_cations_1e14_per_cm2": {"P": 5.44, "Zr": 1.81}, "method": "Learned potentials made this structure. NEP89 quenched the two films, and PET-MAD relaxed them, and then, with every mass set to 25 u, melted the middle of the stack at 5000 K, held it at 3200 K for 4.5 ps, cooled it to 1400 K in 9 ps and then to 100 K, and relaxed it. r²SCAN at 500 eV (PAW, Γ point, dipole correction) then relaxed it for up to 12 steps, towards 0.12 eV/Å. Atoms tagged 0 stayed where the potentials put them, and those tagged 2 moved as one body. The undoped stacks' and crystalline oxides' values were calculated beforehand in the DFT code, with the same PAW files. A threshold shift is the vacuum step of a blank, which is the same stack with a layer of HfO₂, less this stack's. In trials with P alone, no chain of bonds joined the silica to the hafnia in 3 of 16 cells. The shift of such a cell is that of two separate faces with the oxide between them, and not of a bonded gate stack.", "check_against_measurements": "This method missed its check: for six elements, differences between mean shifts were 0.32 V off, where 0.25 was allowed and predicting no change gives 0.44. That supports a large change's direction, and not its size. The other quantities are unchecked. No measured shift was compared for P. No measured shift was compared for Zr.", "limits": "There is no silicon channel, gate metal or fixed charge, and the layer was put at the interface by hand. The potentials have no explicit long-range electrostatics. PET-MAD's energies favour large dipoles more than r²SCAN's do, so it probably exaggerates differences between layers. The slab's free faces can set its gap. The melt's height is fixed by an assumed volume for each oxide, which the added thickness mostly repeats.", "note": "This is one small glass. Its step scatters from glass to glass by 0.6 to 1.2 V, depending on the layer, so only the mean of many is a prediction. A state's shares are as the DFT code divides it among the atoms, and another division would give other shares.", "zero_of_the_shifts": "The blank only adds HfO₂ to HfO₂, which should shift nothing, yet its vacuum step lies 0.26 ± 0.05 V from that of the stack with no layer, for an unknown cause. So the zero of these shifts is unsure by about that much, and those from the blank were mostly more negative than the measured ones.", "threshold_shift_of_all_cells_V": {"mean": -0.471, "standard_error": 0.108, "cells": 128, "mean_from_the_stack_with_no_layer": -0.206}, "r2SCAN": {"vacuum_step_hafnia_less_silica_eV": -0.018, "slab_gap_eV": 4.133, "highest_filled_state_shares": {"O": 0.95, "Si": 0.0, "Hf": 0.05, "P": 0.0, "Zr": 0.0}, "lowest_empty_state_shares": {"O": 0.56, "Si": 0.13, "Hf": 0.29, "P": 0.01, "Zr": 0.0}, "threshold_shift_V": -1.626, "largest_force_left_eV_per_angstrom": 0.918, "dopants": {"P": {"effective_coordination_number": 3.94, "oxygen_bond_angstrom": 1.537, "share_of_its_oxygens_on_Si": 0.17, "share_of_its_oxygens_on_Hf": 0.57}, "Zr": {"effective_coordination_number": 5.57, "oxygen_bond_angstrom": 2.076, "share_of_its_oxygens_on_Si": 0.08, "share_of_its_oxygens_on_Hf": 0.5}}, "Si_O_Si_bridges": 45, "oxygens_on_one_Si": 6, "O_O_bonds": 0}, "structure_from_the_learned_potentials": {"cell_angstrom": [10.5, 10.5, 30.0], "elements": "O O O O O O Si Si Si O O O Si O Si Si Si Si O O O O O Si O O O Si O O Si O O O Si O O O Si O O Si O O O O O Si Si O Si O O O O O Si O O Si O Si O Si Si Si O O Si O O O O Hf Hf O Hf Hf O O Hf O O O Hf O O O O O O O Hf O Hf O O O O O Hf Hf O O O Hf Hf Hf O Hf O Hf O O O Hf O Hf O O O O O Hf O O O O O Hf O O Hf O Hf O O O Hf O O Hf Hf O P O Zr O O P O O O P O O O Zr P O O O O O O P P O O O O", "tags": "110011000000110100011000011101011011011011000001000010111000010101010111122221121222212121222121212221222112111121121212212111122212111111112212111111111111111111111111111", "positions_angstrom": [[2.524, 5.76, 12.979], [6.74, 8.797, 12.102], [2.245, 6.961, 5.924], [9.739, 0.756, 5.138], [0.592, 1.248, 11.034], [5.92, 0.251, 10.633], [4.377, 3.445, 6.706], [8.325, 4.834, 6.486], [2.793, 5.748, 6.853], [3.972, 4.904, 6.074], [1.731, 2.239, 8.776], [9.006, 8.667, 5.466], [4.402, 0.422, 11.309], [4.255, 9.667, 12.319], [6.05, 4.673, 8.714], [8.004, 9.723, 12.716], [5.438, 9.182, 6.542], [8.047, 7.608, 6.263], [8.058, 1.578, 6.909], [1.622, 3.744, 11.12], [4.589, 7.989, 10.428], [2.16, 9.079, 7.675], [0.265, 2.458, 6.714], [9.608, 6.411, 8.497], [4.755, 3.789, 8.266], [7.227, 3.998, 9.663], [4.185, 4.196, 11.689], [0.277, 10.157, 11.223], [3.973, 8.956, 5.867], [8.682, 3.416, 11.708], [6.451, 1.424, 6.786], [7.854, 0.887, 12.876], [6.296, 2.913, 12.486], [10.213, 9.863, 7.345], [8.754, 4.133, 10.228], [9.974, 3.225, 9.609], [1.187, 9.284, 5.268], [5.508, 5.944, 9.492], [4.72, 3.048, 12.705], [9.506, 5.06, 7.599], [9.267, 5.726, 9.984], [2.733, 4.852, 11.55], [5.422, 9.258, 8.185], [1.712, 4.614, 7.325], [3.032, 2.526, 6.592], [6.487, 8.022, 6.136], [5.645, 2.652, 6.074], [4.068, 6.668, 9.605], [9.346, 2.083, 6.048], [3.34, 6.514, 8.165], [2.411, 8.58, 6.139], [6.914, 4.845, 7.333], [8.285, 8.957, 14.099], [8.411, 7.38, 7.872], [0.61, 9.436, 9.826], [9.298, 9.704, 11.689], [0.877, 2.603, 10.149], [0.404, 7.352, 8.268], [8.251, 6.157, 5.549], [1.647, 2.975, 7.347], [6.047, 0.08, 5.983], [5.18, 8.401, 11.902], [5.942, 1.275, 8.319], [7.816, 2.527, 12.771], [10.173, 9.781, 5.724], [5.252, 0.08, 9.132], [8.738, 3.546, 5.565], [3.736, 0.294, 9.794], [0.667, 8.96, 8.289], [5.618, 2.293, 19.091], [2.868, 6.034, 10.491], [3.992, 1.701, 12.15], [3.921, 6.366, 19.967], [1.942, 4.399, 23.33], [8.939, 4.393, 23.336], [0.19, 0.257, 23.038], [0.196, 6.982, 24.431], [7.283, 8.537, 20.542], [7.668, 9.744, 18.964], [7.193, 5.508, 23.051], [7.069, 9.128, 17.139], [7.193, 0.259, 23.045], [5.445, 5.838, 24.862], [0.175, 2.979, 22.847], [3.692, 1.729, 24.431], [0.889, 7.161, 19.076], [1.94, 0.589, 24.848], [2.163, 1.145, 17.446], [5.439, 3.027, 24.815], [9.93, 1.233, 17.43], [1.95, 8.282, 24.794], [3.709, 8.231, 22.843], [0.187, 1.73, 24.43], [9.293, 9.263, 16.535], [3.7, 6.984, 24.43], [2.012, 4.535, 21.223], [8.946, 8.28, 24.808], [7.833, 7.158, 16.69], [1.946, 5.842, 24.854], [1.934, 3.029, 24.797], [5.446, 9.644, 23.326], [9.285, 7.61, 15.308], [8.942, 0.584, 24.856], [3.695, 0.259, 23.036], [5.45, 8.28, 24.806], [9.618, 3.286, 17.814], [4.377, 7.382, 17.655], [5.445, 4.393, 23.339], [7.735, 4.276, 18.96], [3.699, 4.431, 20.212], [1.927, 9.065, 21.152], [7.41, 6.087, 18.325], [5.437, 0.584, 24.854], [5.377, 8.465, 16.382], [6.144, 0.492, 17.218], [7.19, 1.73, 24.438], [3.449, 3.208, 16.714], [8.941, 9.643, 23.329], [3.725, 8.82, 18.831], [8.948, 5.837, 24.86], [3.7, 2.98, 22.85], [1.338, 9.582, 12.394], [3.697, 5.506, 23.046], [9.106, 0.626, 19.407], [5.464, 5.578, 17.555], [6.222, 7.735, 18.797], [7.955, 1.401, 20.806], [8.933, 3.027, 24.814], [7.188, 2.977, 22.853], [1.944, 9.648, 23.323], [9.039, 9.482, 21.131], [0.192, 5.505, 23.045], [3.73, 8.252, 20.654], [10.288, 2.267, 19.691], [0.155, 3.909, 20.64], [8.454, 7.059, 19.904], [10.344, 4.748, 18.95], [8.832, 4.259, 21.293], [0.639, 10.259, 16.997], [5.437, 9.176, 21.167], [0.19, 8.23, 22.845], [7.198, 6.984, 24.437], [0.179, 8.388, 20.483], [7.199, 8.228, 22.848], [1.346, 8.947, 13.824], [1.262, 10.017, 14.878], [7.166, 3.138, 20.588], [1.007, 3.323, 17.039], [0.315, 7.86, 13.923], [2.295, 2.674, 17.548], [5.42, 4.158, 21.152], [2.732, 8.135, 13.96], [8.91, 5.734, 14.358], [3.466, 6.744, 13.749], [2.635, 3.153, 19.001], [7.87, 1.946, 18.232], [8.353, 3.182, 14.198], [4.918, 4.295, 15.896], [6.362, 1.887, 17.813], [1.683, 8.488, 17.089], [8.624, 4.32, 16.371], [4.332, 3.407, 14.189], [0.136, 6.624, 16.667], [6.156, 2.891, 16.68], [4.706, 7.134, 12.888], [1.285, 7.076, 17.565], [8.129, 4.562, 14.936], [3.901, 6.167, 15.056], [6.646, 4.878, 14.897], [0.166, 9.782, 19.064], [2.574, 6.25, 17.48]]}, "structure_after_r2SCAN": {"cell_angstrom": [10.5, 10.5, 30.0], "elements": "O O O O O O Si Si Si O O O Si O Si Si Si Si O O O O O Si O O O Si O O Si O O O Si O O O Si O O Si O O O O O Si Si O Si O O O O O Si O O Si O Si O Si Si Si O O Si O O O O Hf Hf O Hf Hf O O Hf O O O Hf O O O O O O O Hf O Hf O O O O O Hf Hf O O O Hf Hf Hf O Hf O Hf O O O Hf O Hf O O O O O Hf O O O O O Hf O O Hf O Hf O O O Hf O O Hf Hf O P O Zr O O P O O O P O O O Zr P O O O O O O P P O O O O", "tags": "110011000000110100011000011101011011011011000001000010111000010101010111122221121222212121222121212221222112111121121212212111122212111111112212111111111111111111111111111", "positions_angstrom": [[2.409, 5.727, 12.895], [6.634, 8.766, 12.011], [2.245, 6.961, 5.924], [9.739, 0.756, 5.138], [0.498, 1.251, 10.99], [5.844, 0.271, 10.627], [4.377, 3.445, 6.706], [8.325, 4.834, 6.486], [2.793, 5.748, 6.853], [3.972, 4.904, 6.074], [1.731, 2.239, 8.776], [9.006, 8.667, 5.466], [4.299, 0.406, 11.253], [4.161, 9.664, 12.275], [6.05, 4.673, 8.714], [7.883, 9.7, 12.645], [5.438, 9.182, 6.542], [8.047, 7.608, 6.263], [8.058, 1.578, 6.909], [1.505, 3.762, 11.078], [4.518, 7.986, 10.398], [2.16, 9.079, 7.675], [0.265, 2.458, 6.714], [9.608, 6.411, 8.497], [4.755, 3.789, 8.266], [7.209, 3.991, 9.646], [4.102, 4.192, 11.452], [0.169, 10.167, 11.184], [3.973, 8.956, 5.867], [8.602, 3.372, 11.676], [6.451, 1.424, 6.786], [7.724, 0.855, 12.801], [6.15, 2.858, 12.353], [10.213, 9.863, 7.345], [8.728, 4.117, 10.218], [9.916, 3.202, 9.558], [1.187, 9.284, 5.268], [5.481, 5.935, 9.494], [4.572, 3.066, 12.536], [9.506, 5.06, 7.599], [9.252, 5.71, 9.973], [2.642, 4.856, 11.466], [5.422, 9.258, 8.185], [1.712, 4.614, 7.325], [3.032, 2.526, 6.592], [6.487, 8.022, 6.136], [5.645, 2.652, 6.074], [4.03, 6.65, 9.61], [9.346, 2.083, 6.048], [3.34, 6.514, 8.165], [2.411, 8.58, 6.139], [6.914, 4.845, 7.333], [8.126, 8.922, 14.017], [8.411, 7.38, 7.872], [0.555, 9.439, 9.806], [9.181, 9.707, 11.609], [0.817, 2.596, 10.118], [0.404, 7.352, 8.268], [8.251, 6.157, 5.549], [1.647, 2.975, 7.347], [6.047, 0.08, 5.983], [5.074, 8.383, 11.883], [5.942, 1.275, 8.319], [7.664, 2.481, 12.685], [10.173, 9.781, 5.724], [5.224, 0.083, 9.117], [8.738, 3.546, 5.565], [3.684, 0.258, 9.714], [0.667, 8.96, 8.289], [5.344, 1.771, 18.724], [2.762, 6.075, 10.443], [3.837, 1.706, 12.021], [3.491, 6.443, 19.884], [1.254, 4.302, 23.035], [8.251, 4.296, 23.042], [-0.498, 0.161, 22.744], [-0.493, 6.886, 24.137], [6.717, 8.5, 20.249], [7.236, 9.778, 18.718], [6.505, 5.411, 22.757], [6.869, 8.986, 16.896], [6.505, 0.162, 22.751], [4.756, 5.742, 24.568], [-0.514, 2.882, 22.553], [3.003, 1.633, 24.136], [0.456, 7.01, 18.867], [1.252, 0.493, 24.554], [1.816, 1.108, 17.392], [4.751, 2.93, 24.521], [9.56, 1.123, 16.928], [1.262, 8.186, 24.5], [3.021, 8.135, 22.548], [-0.502, 1.634, 24.136], [9.144, 9.054, 16.412], [3.012, 6.888, 24.136], [1.191, 4.534, 20.88], [8.258, 8.183, 24.514], [7.592, 7.039, 16.46], [1.258, 5.746, 24.56], [1.245, 2.932, 24.503], [4.757, 9.547, 23.032], [9.089, 7.463, 15.173], [8.254, 0.488, 24.561], [3.006, 0.162, 22.742], [4.762, 8.184, 24.511], [9.42, 3.09, 17.299], [4.147, 7.316, 17.401], [4.757, 4.297, 23.044], [6.446, 4.387, 19.016], [3.037, 4.564, 20.136], [1.291, 9.023, 20.881], [7.374, 5.871, 18.21], [4.748, 0.487, 24.559], [5.132, 8.462, 16.173], [6.287, 0.461, 16.661], [6.501, 1.634, 24.144], [3.222, 3.003, 16.431], [8.253, 9.547, 23.034], [3.45, 8.792, 18.525], [8.26, 5.74, 24.565], [3.011, 2.883, 22.555], [1.218, 9.602, 12.337], [3.009, 5.41, 22.752], [8.707, 0.638, 19.239], [5.185, 5.584, 17.141], [5.996, 7.56, 18.548], [7.803, 1.495, 20.681], [8.244, 2.931, 24.519], [6.499, 2.88, 22.558], [1.255, 9.552, 23.028], [8.457, 9.45, 20.862], [-0.497, 5.408, 22.751], [3.126, 8.345, 20.355], [10.049, 2.305, 19.191], [-0.644, 3.913, 20.299], [8.198, 7.088, 19.76], [9.137, 4.742, 18.589], [8.093, 4.146, 21.001], [0.36, 10.134, 16.903], [4.88, 9.176, 20.876], [-0.499, 8.133, 22.551], [6.509, 6.888, 24.143], [-0.465, 8.257, 20.25], [6.511, 8.132, 22.553], [1.162, 8.915, 13.737], [1.071, 9.962, 14.804], [6.399, 2.926, 20.339], [0.857, 3.381, 16.936], [0.136, 7.822, 13.761], [2.132, 2.608, 17.389], [4.69, 3.981, 20.962], [2.559, 8.128, 13.828], [8.674, 5.62, 14.178], [3.295, 6.747, 13.677], [2.533, 3.154, 18.782], [7.612, 2.126, 18.103], [8.116, 3.114, 14.145], [4.664, 4.262, 15.74], [6.178, 1.761, 17.461], [1.402, 8.322, 16.922], [8.16, 4.33, 16.261], [4.051, 3.512, 13.945], [-0.058, 6.407, 16.429], [5.88, 2.832, 16.436], [4.566, 7.12, 12.852], [1.006, 6.918, 17.409], [7.792, 4.536, 14.774], [3.637, 6.232, 15.031], [6.334, 4.856, 14.573], [-0.292, 9.732, 18.858], [2.293, 6.094, 17.437]]}, "run_times": ["melt and quench of 2 cells with the learned potential PET-MAD, 64 runs (171 atoms): 2,041 to 5,690 s each on 4 vCPUs (AMD EPYC, Intel Xeon).", "r²SCAN relaxation, 128 runs (171 atoms): 149 to 889 s each on 16 vCPUs (AMD EPYC, Intel Xeon).", "HSE06 single point, 4 runs (171 atoms): 454 to 640 s each on 16 vCPUs (AMD EPYC, Intel Xeon)."]}